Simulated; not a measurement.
{"series": "Selective deposition: a molecule's loss from a layer of MeSO₃H [methanesulfonic acid] on each surface, by H₂O [water]", "what_changes": "the surface", "about": "These values are gathered from the members' own records, and the series may have further members that aren't given here. A pair of members is compared in the methods that have both. The methods disagree on it if two put it in opposite orders, each by more than any stated margin, and it's otherwise too close to tell if one is within that margin. Signs are counted likewise. A percentage is null where the mean size is within the margin. Agreement between methods doesn't show that they're right.", "quantities": [{"quantity": "the energy of the fastest reaction's top, from the reactants, in eV", "methods_and_checks": ["Each member is the first loss from one small, full layer, of a molecule from its better-held half (or of the nearest pairs, for a disulfide). A molecule's going back as it came is left out of the losses by heat. Which sorts were searched depends on what lies near those molecules, such as a proton of the face's, so a difference between members may be their packings' doing. A lower path, or another reaction altogether, may exist. Plane-wave PAW DFT on slabs in the DFT code. Learned potentials proposed the structures, r²SCAN+rVV10 converged them, and any other method is a single point on those. Energies have no zero-point terms. The fastest of the searched reactions is taken for each member, by transition-state theory at 250 °C and 10 Pa, so its sort can change along the series. No rate can exceed the gas's collisions with a site. A star marks what is bound to the surface, and an amorphous face is one small patch, whose sites may not be typical. A product can fall back until its by-product leaves, or until a further step uses it up, which is assumed to take a second. An H atom that splits off an arriving molecule on a metal is assumed not to return. This method's transition states missed our check against measurements: r²SCAN+rVV10 put 18 of 19, mostly of small molecules on silicon and metals, lower against the gas than experiments do, and was off by 0.38 eV on average (76% of their mean size, or 3.7 decades in a rate at 250 °C), and rev-vdW-DF2 by 0.30 eV (59%). A second check judged r²SCAN+rVV10's mean errors by pass marks that we fixed beforehand. Its measurements are mostly of small molecules, and its desorptions mostly of weakly bound ones, near 200 K. The 55 free-energy barriers to desorption from metals were 22% off, mostly too high, which passes, but is no better than guessing one value for all (rev-vdW-DF2 was 30% off, mostly too low, and misses). Without Au and Ag r²SCAN+rVV10's error is 32%, which would miss. The 31 on bare oxides and graphite were 18% off, which passes (rev-vdW-DF2 was 29% off, and misses). The 20 prefactors of desorption were 1.5 decades off, mostly too high, which only just passes, but is no better than guessing one value for all. The 16 free-energy barriers to a first reaction on metals were 26% off, mostly too low, which misses (rev-vdW-DF2 was 26% off, mostly too low, and misses). The 14 free-energy barriers to a layer's decomposition on metals were 51% off, mostly too high, which misses, and is no better than guessing one value for all (rev-vdW-DF2 was 50% off, and misses). The worst was four times too high, in a perfect layer that left its fragments no free site, and 3 more layers gave no value. The 10 chances that a precursor reacts at a collision were 4.2 decades off, too high in 8, which misses, and is no better than guessing one value for all (rev-vdW-DF2 was 4.0 decades off, too high in 8, and misses). About half of those references are our estimates from the dose that saturates a face, whereas the calculation is for its best site. The 12 chances that H₂ or CH₄ reacts at a collision with a metal were 1.6 decades off, too high in 12, which passes (rev-vdW-DF2 was 1.0 decades off, too high in 10, and passes). The 43 full layers' densities were 27% off, which misses. On metals the outcome was right for 42 of 43 molecules that react on heating, and 18 of 27 that leave whole, which misses. Another 5 of its slowest cases hadn't ended. No rate was checked for a precursor of Mo, Ru or Hf, on a native oxide, or for any precursor on a layer. These are calculated steps on ideal slabs, and no forecast of whether or where a film grows, even where the methods agree. A rule that we built on such steps called 22 of 50 published cases of selective deposition rightly (44%), where always saying “no selectivity” gets 25."], "members": [{"member": "amorphous HfO₂ with 6.7 OH per nm²", "note": "CH₃O₃S* + H₂O → MeSO₃H + OH*. Its saddle is that of one stage of the reaction, and wasn't joined to the reactants and the product, so a higher one may lie on the way. The layer is crowded, in that its weakest molecule gains 0.9 eV less than a lone one in r²SCAN+rVV10. Any one molecule's loss can relieve that, so a fast loss may only thin the layer.", "r²SCAN+rVV10": 1.55, "rev-vdW-DF2": 1.6, "optB88-vdW": 1.53, "HSE06-D3(BJ)": 1.69, "ωB97M-V": 1.65}, {"member": "amorphous SiO₂ with 4.1 OH per nm²", "note": "CH₃O₃S* + H₂O → MeSO₃H + OH*. The layer is crowded, in that its weakest molecule gains 0.5 eV less than a lone one in r²SCAN+rVV10. Any one molecule's loss can relieve that, so a fast loss may only thin the layer.", "r²SCAN+rVV10": 0.3, "rev-vdW-DF2": 0.43, "optB88-vdW": 0.39, "HSE06-D3(BJ)": 0.47, "ωB97M-V": 0.37}, {"member": "bare Ru(0001)", "note": "CH₃O₃S* + H₂O → MeSO₃H + OH*. Its cell is the wider one. The layer is crowded, in that its weakest molecule gains 1.0 eV less than a lone one in r²SCAN+rVV10. Any one molecule's loss can relieve that, so a fast loss may only thin the layer. ", "r²SCAN+rVV10": 1.8, "rev-vdW-DF2": 2.18, "optB88-vdW": 2.0}, {"member": "bare W(110)", "note": "CH₃O₃S* + H₂O → MeSO₃H + OH*. Another proposed path, which might be lower, came to nothing in DFT. A stretch of its way has no located saddle, and a higher one may lie there. Its cell is the wider one. The face has rearranged under the bound molecule, in that 1 of its W–O bonds parted. The binding includes that, and no barrier to it was searched for. The layer is crowded, in that its weakest molecule gains 2.0 eV less than a lone one in r²SCAN+rVV10. Any one molecule's loss can relieve that, so a fast loss may only thin the layer. ", "r²SCAN+rVV10": 0.58, "rev-vdW-DF2": 0.67, "optB88-vdW": 0.59}]}, {"quantity": "the fastest reaction's barrier from the bound molecule, in eV", "methods_and_checks": ["Each member is the first loss from one small, full layer, of a molecule from its better-held half (or of the nearest pairs, for a disulfide). A molecule's going back as it came is left out of the losses by heat. Which sorts were searched depends on what lies near those molecules, such as a proton of the face's, so a difference between members may be their packings' doing. A lower path, or another reaction altogether, may exist. Plane-wave PAW DFT on slabs in the DFT code. Learned potentials proposed the structures, r²SCAN+rVV10 converged them, and any other method is a single point on those. Energies have no zero-point terms. The fastest of the searched reactions is taken for each member, by transition-state theory at 250 °C and 10 Pa, so its sort can change along the series. No rate can exceed the gas's collisions with a site. A star marks what is bound to the surface, and an amorphous face is one small patch, whose sites may not be typical. A product can fall back until its by-product leaves, or until a further step uses it up, which is assumed to take a second. An H atom that splits off an arriving molecule on a metal is assumed not to return. This method's transition states missed our check against measurements: r²SCAN+rVV10 put 18 of 19, mostly of small molecules on silicon and metals, lower against the gas than experiments do, and was off by 0.38 eV on average (76% of their mean size, or 3.7 decades in a rate at 250 °C), and rev-vdW-DF2 by 0.30 eV (59%). A second check judged r²SCAN+rVV10's mean errors by pass marks that we fixed beforehand. Its measurements are mostly of small molecules, and its desorptions mostly of weakly bound ones, near 200 K. The 55 free-energy barriers to desorption from metals were 22% off, mostly too high, which passes, but is no better than guessing one value for all (rev-vdW-DF2 was 30% off, mostly too low, and misses). Without Au and Ag r²SCAN+rVV10's error is 32%, which would miss. The 31 on bare oxides and graphite were 18% off, which passes (rev-vdW-DF2 was 29% off, and misses). The 20 prefactors of desorption were 1.5 decades off, mostly too high, which only just passes, but is no better than guessing one value for all. The 16 free-energy barriers to a first reaction on metals were 26% off, mostly too low, which misses (rev-vdW-DF2 was 26% off, mostly too low, and misses). The 14 free-energy barriers to a layer's decomposition on metals were 51% off, mostly too high, which misses, and is no better than guessing one value for all (rev-vdW-DF2 was 50% off, and misses). The worst was four times too high, in a perfect layer that left its fragments no free site, and 3 more layers gave no value. The 10 chances that a precursor reacts at a collision were 4.2 decades off, too high in 8, which misses, and is no better than guessing one value for all (rev-vdW-DF2 was 4.0 decades off, too high in 8, and misses). About half of those references are our estimates from the dose that saturates a face, whereas the calculation is for its best site. The 12 chances that H₂ or CH₄ reacts at a collision with a metal were 1.6 decades off, too high in 12, which passes (rev-vdW-DF2 was 1.0 decades off, too high in 10, and passes). The 43 full layers' densities were 27% off, which misses. On metals the outcome was right for 42 of 43 molecules that react on heating, and 18 of 27 that leave whole, which misses. Another 5 of its slowest cases hadn't ended. No rate was checked for a precursor of Mo, Ru or Hf, on a native oxide, or for any precursor on a layer. These are calculated steps on ideal slabs, and no forecast of whether or where a film grows, even where the methods agree. A rule that we built on such steps called 22 of 50 published cases of selective deposition rightly (44%), where always saying “no selectivity” gets 25."], "members": [{"member": "amorphous HfO₂ with 6.7 OH per nm²", "note": "CH₃O₃S* + H₂O → MeSO₃H + OH*. Its saddle is that of one stage of the reaction, and wasn't joined to the reactants and the product, so a higher one may lie on the way. The layer is crowded, in that its weakest molecule gains 0.9 eV less than a lone one in r²SCAN+rVV10. Any one molecule's loss can relieve that, so a fast loss may only thin the layer.", "r²SCAN+rVV10": 2.56, "rev-vdW-DF2": 2.41, "optB88-vdW": 2.42, "HSE06-D3(BJ)": 2.54, "ωB97M-V": 2.67}, {"member": "amorphous SiO₂ with 4.1 OH per nm²", "note": "CH₃O₃S* + H₂O → MeSO₃H + OH*. The layer is crowded, in that its weakest molecule gains 0.5 eV less than a lone one in r²SCAN+rVV10. Any one molecule's loss can relieve that, so a fast loss may only thin the layer.", "r²SCAN+rVV10": 0.9, "rev-vdW-DF2": 0.97, "optB88-vdW": 1.02, "HSE06-D3(BJ)": 1.05, "ωB97M-V": 0.95}, {"member": "bare Ru(0001)", "note": "CH₃O₃S* + H₂O → MeSO₃H + OH*. Its cell is the wider one. The layer is crowded, in that its weakest molecule gains 1.0 eV less than a lone one in r²SCAN+rVV10. Any one molecule's loss can relieve that, so a fast loss may only thin the layer. ", "r²SCAN+rVV10": 2.32, "rev-vdW-DF2": 2.66, "optB88-vdW": 2.51}, {"member": "bare W(110)", "note": "CH₃O₃S* + H₂O → MeSO₃H + OH*. Another proposed path, which might be lower, came to nothing in DFT. A stretch of its way has no located saddle, and a higher one may lie there. Its cell is the wider one. The face has rearranged under the bound molecule, in that 1 of its W–O bonds parted. The binding includes that, and no barrier to it was searched for. The layer is crowded, in that its weakest molecule gains 2.0 eV less than a lone one in r²SCAN+rVV10. Any one molecule's loss can relieve that, so a fast loss may only thin the layer. ", "r²SCAN+rVV10": 1.93, "rev-vdW-DF2": 2.05, "optB88-vdW": 1.99}]}, {"quantity": "the fastest reaction's effective free-energy barrier G at 250 °C and 10 Pa, in eV, such that its rate for a site is (kT/h) exp(−G/kT)", "methods_and_checks": ["Each member is the first loss from one small, full layer, of a molecule from its better-held half (or of the nearest pairs, for a disulfide). A molecule's going back as it came is left out of the losses by heat. Which sorts were searched depends on what lies near those molecules, such as a proton of the face's, so a difference between members may be their packings' doing. A lower path, or another reaction altogether, may exist. Plane-wave PAW DFT on slabs in the DFT code. Learned potentials proposed the structures, r²SCAN+rVV10 converged them, and any other method is a single point on those. Energies have no zero-point terms. The fastest of the searched reactions is taken for each member, by transition-state theory at 250 °C and 10 Pa, so its sort can change along the series. No rate can exceed the gas's collisions with a site. A star marks what is bound to the surface, and an amorphous face is one small patch, whose sites may not be typical. A product can fall back until its by-product leaves, or until a further step uses it up, which is assumed to take a second. An H atom that splits off an arriving molecule on a metal is assumed not to return. This method's transition states missed our check against measurements: r²SCAN+rVV10 put 18 of 19, mostly of small molecules on silicon and metals, lower against the gas than experiments do, and was off by 0.38 eV on average (76% of their mean size, or 3.7 decades in a rate at 250 °C), and rev-vdW-DF2 by 0.30 eV (59%). A second check judged r²SCAN+rVV10's mean errors by pass marks that we fixed beforehand. Its measurements are mostly of small molecules, and its desorptions mostly of weakly bound ones, near 200 K. The 55 free-energy barriers to desorption from metals were 22% off, mostly too high, which passes, but is no better than guessing one value for all (rev-vdW-DF2 was 30% off, mostly too low, and misses). Without Au and Ag r²SCAN+rVV10's error is 32%, which would miss. The 31 on bare oxides and graphite were 18% off, which passes (rev-vdW-DF2 was 29% off, and misses). The 20 prefactors of desorption were 1.5 decades off, mostly too high, which only just passes, but is no better than guessing one value for all. The 16 free-energy barriers to a first reaction on metals were 26% off, mostly too low, which misses (rev-vdW-DF2 was 26% off, mostly too low, and misses). The 14 free-energy barriers to a layer's decomposition on metals were 51% off, mostly too high, which misses, and is no better than guessing one value for all (rev-vdW-DF2 was 50% off, and misses). The worst was four times too high, in a perfect layer that left its fragments no free site, and 3 more layers gave no value. The 10 chances that a precursor reacts at a collision were 4.2 decades off, too high in 8, which misses, and is no better than guessing one value for all (rev-vdW-DF2 was 4.0 decades off, too high in 8, and misses). About half of those references are our estimates from the dose that saturates a face, whereas the calculation is for its best site. The 12 chances that H₂ or CH₄ reacts at a collision with a metal were 1.6 decades off, too high in 12, which passes (rev-vdW-DF2 was 1.0 decades off, too high in 10, and passes). The 43 full layers' densities were 27% off, which misses. On metals the outcome was right for 42 of 43 molecules that react on heating, and 18 of 27 that leave whole, which misses. Another 5 of its slowest cases hadn't ended. No rate was checked for a precursor of Mo, Ru or Hf, on a native oxide, or for any precursor on a layer. These are calculated steps on ideal slabs, and no forecast of whether or where a film grows, even where the methods agree. A rule that we built on such steps called 22 of 50 published cases of selective deposition rightly (44%), where always saying “no selectivity” gets 25."], "members": [{"member": "amorphous HfO₂ with 6.7 OH per nm²", "note": "CH₃O₃S* + H₂O → MeSO₃H + OH*. Its saddle is that of one stage of the reaction, and wasn't joined to the reactants and the product, so a higher one may lie on the way. In r²SCAN+rVV10 that rate is 10^-14.5 s⁻¹. The layer is crowded, in that its weakest molecule gains 0.9 eV less than a lone one in r²SCAN+rVV10. Any one molecule's loss can relieve that, so a fast loss may only thin the layer.", "r²SCAN+rVV10": 2.86, "rev-vdW-DF2": 2.91, "optB88-vdW": 2.84, "HSE06-D3(BJ)": 2.99, "ωB97M-V": 2.96}, {"member": "amorphous SiO₂ with 4.1 OH per nm²", "note": "CH₃O₃S* + H₂O → MeSO₃H + OH*. In r²SCAN+rVV10 that rate is 10^-3.1 s⁻¹. The layer is crowded, in that its weakest molecule gains 0.5 eV less than a lone one in r²SCAN+rVV10. Any one molecule's loss can relieve that, so a fast loss may only thin the layer.", "r²SCAN+rVV10": 1.67, "rev-vdW-DF2": 1.81, "optB88-vdW": 1.76, "HSE06-D3(BJ)": 1.85, "ωB97M-V": 1.74}, {"member": "bare Ru(0001)", "note": "CH₃O₃S* + H₂O → MeSO₃H + OH*. In r²SCAN+rVV10 that rate is 10^-17.9 s⁻¹. Its cell is the wider one. The layer is crowded, in that its weakest molecule gains 1.0 eV less than a lone one in r²SCAN+rVV10. Any one molecule's loss can relieve that, so a fast loss may only thin the layer. ", "r²SCAN+rVV10": 3.21, "rev-vdW-DF2": 3.59, "optB88-vdW": 3.41}, {"member": "bare W(110)", "note": "CH₃O₃S* + H₂O → MeSO₃H + OH*. Another proposed path, which might be lower, came to nothing in DFT. A stretch of its way has no located saddle, and a higher one may lie there. In r²SCAN+rVV10 that rate is 10^-6.0 s⁻¹. Its cell is the wider one. The face has rearranged under the bound molecule, in that 1 of its W–O bonds parted. The binding includes that, and no barrier to it was searched for. The layer is crowded, in that its weakest molecule gains 2.0 eV less than a lone one in r²SCAN+rVV10. Any one molecule's loss can relieve that, so a fast loss may only thin the layer. ", "r²SCAN+rVV10": 1.97, "rev-vdW-DF2": 2.08, "optB88-vdW": 2.02}]}]}